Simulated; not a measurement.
{"formula": "GeTa2O6", "space_group": "Cc", "property": "point defect", "of": {"defect": "W on Ta's site", "site": ["Ta", "4a", 0.3268, 0.2544, 0.0341]}, "method": {"name": "HSE06 supercell at one k-point, with the atoms held where r²SCAN left them after a search in PBEsol, and corrected for its size", "program": "VASP 6.6.1, with our DFT code for the band gap and the permittivities, and pydefect 0.10.1 for the correction"}, "notes": ["Charges from +1 to −1 were calculated, in a supercell of 72 atoms whose images lie 10.4 Å apart. There, at one mean-value k-point, away from Γ, VASP relaxed twelve defect structures with PBEsol, and then, with r²SCAN, the best at each charge that the defect held. A relaxation stops, often at its first step in the second functional, once it is predicted to gain under 4 meV more in the first or 8 meV in the second, and that gain is counted. One that runs out of steps may have up to 50 meV left. The size correction (after Kumagai and Oba) uses a static permittivity of 20 to 45 by axis. Of two sites it is on the one that is lowest at a charge of +1, by 0.06 eV in PBEsol. Its other charges were started only there, and on another site its levels may differ.", "Where W has a partly filled d or f shell, its levels are less sure, since its structures and spins come from semilocal functionals, and a hybrid too can misplace such a shell.", "Each charge's spin was chosen at a k-point that splits degenerate levels, and in PBEsol unless another came close there, so a higher one may be the true one. Only the nearest neighbours are listed, so longer bonds may be left out.", "In such a compound of Ta, HSE06's gap may be too wide as well as too narrow, and the levels' depths err with it.", "The remaining notes are on the crystal's structure and ground state.", "The gap in r²SCAN is typically 20 to 30% too narrow, by our tests."], "caution": "Some of these results are doubtful; see the notes after them.", "structure": {"cell": {"a": 16.9, "b": 4.856, "c": 5.547, "beta": 90.03}, "sites": [["Ge", "4a", 0, 0.1912, 0], ["Ta", "4a", 0.1637, 0.2474, 0.3718], ["Ta", "4a", 0.3268, 0.2544, 0.0341], ["O", "4a", 0.0618, 0.0775, 0.2991], ["O", "4a", 0.1348, 0.4578, 0.6354], ["O", "4a", 0.2103, 0.0627, 0.0495], ["O", "4a", 0.2738, 0.436, 0.3448], ["O", "4a", 0.3502, 0.044, 0.7607], ["O", "4a", 0.4235, 0.4244, 0.0804]], "relaxed_in": "r²SCAN", "starting_structure": "a guess, made by putting other elements into another crystal's structure, and relaxing or resizing it with learned potentials"}, "values": {"host_band_gap_eV": 3.3, "stable_charges": [1, 0, -1], "transition_levels": [{"charges": "+1/0", "above_valence_band_eV": 2.06, "below_conduction_band_eV": 1.24}, {"charges": "0/-1", "above_valence_band_eV": 2.62, "below_conduction_band_eV": 0.68}]}, "ground_state": {"method": "r²SCAN", "program": "our DFT code", "energy_above_hull_meV_per_atom": 18, "magnetic_order": "none"}, "notes_on_the_results": {"notes": ["VASP then ran HSE06 on three of the defect's structures and on the perfect cell, with the atoms held. Those are the states that were stable in r²SCAN or might become so, with any other spin that lay lowest in PBEsol but that neither of the two could hold, and the hybrid hasn't tested any other charge. The valence-band top is the perfect cell's highest level, moved by r²SCAN's step from its k-point to the true top, and the gap of 3.3 eV is HSE06's by our DFT code. These values leave out spin–orbit coupling, which narrows the ground state's gap by 0.05 eV.", "As the Fermi level rises through the gap, the defect's charge goes from +1 to 0, then −1. (+1/0) lies 2.06 eV above the valence-band top and 1.24 eV below the conduction-band bottom. (0/−1) lies 2.62 eV above the valence-band top and 0.68 eV below the conduction-band bottom.", "Counting from the valence-band top, the study from r²SCAN's energies, in the same gap, has (+1/0) at 2.15 eV; (0/−1) at 2.59 eV.", "At a charge of +1, it has 6 O at 1.79 to 2.13 Å, where Ta had 6 O at 1.85 to 2.18 Å. At a charge of 0, with one unpaired electron and 78% of the atoms' spin on one W, it has 6 O at 1.79 to 2.13 Å, where Ta had 6 O at 1.85 to 2.18 Å. At a charge of −1, with two unpaired electrons and 76% of the atoms' spin on one W, it has 6 O at 1.88 to 2.13 Å, where Ta had 6 O at 1.85 to 2.18 Å.", "At a charge of −1, HSE06 leaves a force of 0.8 eV/Å, net of any in the perfect cell, on an atom, so that state might gain up to some tenths of an eV by relaxing."], "on_the_method": {"known_error": "Twenty donors' levels were 0.13 eV from measured ones on average, but the eight deeper than 0.1 eV were 0.3 off and the worst 1.2."}}, "run_times": {"this_property": ["Our DFT code, r²SCAN single point (18 atoms, 36 k-points): 17 s on 4 vCPUs (Intel Xeon).", "Our DFT code, HSE06 single point with band energies (18 atoms, 36 k-points, bands at 3 k-points): 93 s on 16 vCPUs (Intel Xeon).", "Our DFT code, r²SCAN single point with band energies (18 atoms, 100 k-points, bands at 4 k-points): 64 s on 4 vCPUs (Intel Xeon).", "Our DFT code, r²SCAN DFPT Γ-point phonons, permittivity and Born charges with their ground state (18 atoms, 72 k-points, further k-points of its own for the field's response): 71 s on 16 vCPUs (AMD EPYC).", "pydefect, finite-size charge corrections, 14 runs: 2 to 3 s each on 4 vCPUs, summing to 32 s.", "Its runs, timed or not, include those on the perfect crystal, and the semilocal search for the defect's structures."]}}